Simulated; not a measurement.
{"formula": "W(BO3)2", "space_group": "C2/m", "property": "Bader charges", "method": {"name": "r²SCAN+rVV10, with Bader's analysis of the density", "program": "our DFT code", "known_error": "In our tests on over 100 crystals, our DFT code's and VASP's mean charges of an element differed by 0.01 e in the median, and by about 0.3 e at most, in perchlorates, where our DFT code's match a calculation with all the electrons."}, "notes": ["A Bader charge is not an oxidation state: in a salt it's usually smaller, and in an alloy it also counts how the atoms share the space.", "Our own script averages the atoms' charges, and gives any maximum of the density on a bond between two like atoms of a non-metal or metalloid to those atoms.", "The values leave out spin–orbit coupling.", "The remaining notes are on the crystal's structure and ground state.", "The gap in r²SCAN+rVV10 is typically 20 to 30% too narrow, by our tests."], "structure": {"cell": {"a": 8.718, "b": 5.022, "c": 4.888, "beta": 97.68}, "sites": [["W", "2a", 0, 0, 0], ["B", "4i", 0.3392, 0, 0.2285], ["O", "4i", 0.185, 0, 0.2549], ["O", "8j", 0.0847, 0.2653, 0.7897]], "relaxed_in": "r²SCAN+rVV10", "starting_structure": "a calculated one from the Alexandria database"}, "values": {"mean_charges_e": {"W": 3.3, "B": 2.44, "O": -1.36}, "mean_basin_volumes_Å3": {"W": 8.4, "B": 1.6, "O": 15.5}}, "ground_state": {"method": "r²SCAN+rVV10", "program": "our DFT code", "energy_above_hull_meV_per_atom": 126, "magnetic_order": "none"}, "run_times": {"this_property": ["Our DFT code, r²SCAN+rVV10 single point with Bader charges (9 atoms, 360 k-points): 16 s on 4 vCPUs (AMD EPYC)."]}}